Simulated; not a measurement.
{"formula": "Sc3RhAl3Ge2", "space_group": "P-62m", "property": "orbital make-up of the electronic states", "method": {"name": "r²SCAN, with Löwdin's projections of the states", "program": "our DFT code", "known_error": "In our tests on 61 crystals, our DFT code and VASP agreed within 0.05 eV on a centre and 1 point on a share nine times in ten, but another choice of orbitals often changes a share by 10 to 60% of itself, and typically moves a centre by 0.1 eV, or by 0.3 for an early metal's d and 0.7 for a metal's p."}, "notes": ["Our DFT code projects the states on free atoms' orbitals, made orthogonal by Löwdin's method, and our own script averages over energy, so counts and shares are approximate.", "A shell's centre is the mean energy of the middle 80% of its filled states, over all its element's atoms, and its marks are the means around their 10% and 90% points. Its count includes its share of the bonds, so a formally empty shell has one too.", "Energies are from the Fermi level, and states are counted down to −12 eV, or −17 for Sc 3d, Al 3p, Ge 4s and Ge 4p. A shell may have gaps between its marks, so its centre is a mean and needn't be a level. Weight in a distant band can pull a mark far out, and the centre too.", "Densities of states are of both spins, and are converged to about 5%, except beside narrow peaks and in dips. Those at the Fermi level are averaged over about 0.1 eV, so beside a steep edge they take in its tail.", "The rest of the states lies in shells that aren't named, such as most elements' outer s, or in no orbital, as between the atoms. Most metals' empty p shells aren't projected on, so their neighbours' counts and shares take in part of that weight.", "The d shell of Sc is wide enough to take in part of the neighbours' states, so its weight in the filled states and at the Fermi level can be too high."], "values": {"filled_shells": {"Sc 3d": {"electrons_per_atom": 1.9, "centre_eV": -2.37, "lower_mark_eV": -6.2, "upper_mark_eV": -0.4}, "Rh 4d": {"electrons_per_atom": 8.4, "centre_eV": -3.32, "lower_mark_eV": -4.8, "upper_mark_eV": -2.0}, "Al 3p": {"electrons_per_atom": 2.3, "centre_eV": -3.93, "lower_mark_eV": -8.9, "upper_mark_eV": -1.1}, "Ge 4s": {"electrons_per_atom": 1.3, "centre_eV": -9.52, "lower_mark_eV": -10.9, "upper_mark_eV": -4.9}, "Ge 4p": {"electrons_per_atom": 3.2, "centre_eV": -3.46, "lower_mark_eV": -6.4, "upper_mark_eV": -1.6}}, "states_at_the_fermi_level_per_eV_per_atom": 0.3, "mean_states_per_eV_per_atom_in_ranges_from_the_fermi_level": {"−1.5 to 0 eV": 0.36, "−0.3 to 0 eV": 0.26, "0 to 0.3 eV": 0.38, "0 to 1.5 eV": 0.62}, "shares_at_the_fermi_level_percent": {"Sc 3d": 61, "Al 3p": 17, "Rh 4d": 10, "Ge 4p": 5, "Ge 4s": 1, "the rest": 7}, "states_at_the_fermi_level_per_eV_per_atom_of_its_element": {"Sc 3d": 0.54, "Rh 4d": 0.26, "Al 3p": 0.15, "Ge 4s": 0.011, "Ge 4p": 0.063}}, "structure": {"cell": {"a": 6.657, "c": 4.064}, "sites": [["Sc", "3f", 0.415, 0, 0], ["Rh", "1a", 0, 0, 0], ["Al", "3g", 0.7635, 0, 0.5], ["Ge", "2d", "1/3", "2/3", 0.5]], "relaxed_in": "r²SCAN", "starting_structure": "a calculated one from the Open Quantum Materials Database"}, "ground_state": {"method": "r²SCAN", "program": "our DFT code", "energy_above_hull_meV_per_atom": 0, "magnetic_order": "none"}, "notes_on_the_results": {"notes": ["Within 1.5 eV of the Fermi level the density of states, per eV and atom and averaged over about 0.1 eV, is highest (0.96) at +0.90 eV. Within 1.5 eV of the Fermi level it is lowest (0.16) at −0.60 eV."]}, "run_times": {"this_property": ["Our DFT code, r²SCAN single point with density of states (9 atoms, 324 k-points, 2,304-point k-mesh for the density of states): 17 s on 16 vCPUs (AMD EPYC)."]}}